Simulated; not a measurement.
{"molecule": "InMeF(dmp)", "what": "The cross section and rate for the ionisation of (3-dimethylaminopropyl)fluoro(methyl)indium by electrons, with its polarisability, in the gas", "formula": "C6H15FInN", "ligands": {"Me": "methyl", "dmp": "3-dimethylaminopropyl"}, "about": "Each species is calculated as one molecule in vacuum, in its lowest form found. Molecules are chosen to fill series, and some have never been made.", "method": {"structure": "The lowest form found of the neutral, a singlet, from starts that the learned potential OrbMol-v2 proposed. It was relaxed in ωB97X-D3(BJ), in PySCF.", "cross_section": "The binary-encounter-Bethe (BEB) model of Kim and Rudd (Phys. Rev. A 50, 3954), a formula with no fitted constant, on the binding and kinetic energies of Hartree–Fock orbitals from PySCF 2.15.1. Those are in def2-TZVP. The level with the largest share (98%) of the orbital that ωB97X-D3(BJ)'s ion lacks is moved to ωB97M-V's vertical ionisation energy, as is any that lies above that, and the others keep Hartree–Fock's energies, which are often too deep. The rates depend strongly on those levels, so they're rougher than the peak. It's the total over all the ions that a collision gives, but leaves out excitation followed by autoionisation. Orbitals of like energies are listed together. Atoms beyond Ne have that basis uncontracted, and SBKJC core potentials, after Huo and Kim (Chem. Phys. Lett. 319, 576). Ionisation from those cores is left out.", "on_G₀W₀'s_levels": "The same sum, on ωB97X-D3(BJ)'s orbitals in that basis, with their binding energies from PySCF's G₀W₀ (density-fitted, by analytic continuation), and with no level moved. Each estimates a band of the photoelectron spectrum, without spin–orbit coupling, though beyond about 20 eV a real band often breaks up into satellites. Levels that DFT puts deeper than 40 eV only keep DFT's energies, and are marked so. A level's make-up is Löwdin's, in the free atoms' orbitals.", "dipole_and_polarisability": "ωB97M-V without its VV10 term, in PySCF, with all electrons in x2c-TZVPPall and diffuse functions. The polarisability is the electronic part alone, from the dipole in small static fields."}, "checks_against_measurements": ["On 13 measured peak cross sections of main-group molecules (etchants, CO2 and halides of Si, Ga, Ge and Sn), BEB on Hartree–Fock's levels is off by a mean of 1.54 Å² (20.6%), and it misses the limits that were set beforehand (20% in values, 50% in their differences, and 85% of those with the right sign). Its mean signed error is -9.8%, and its largest is 3.71 Å². Its differences between related molecules are 38% off, and 10 of the 11 that are clearly not zero have the right sign. On those 13, BEB on G₀W₀'s levels is off by 22.7%, and misses the limits too. On 7 more (alcohols, oxides of nitrogen and C2H2), which are too few to judge, the two are off by 12.5% and 20.6%, or 16.1% and 19.5% with a rough value for SiMe4.", "The rates, and the cross sections away from the peak, aren't checked.", "On 240 measured photoelectron bands up to 20 eV, of 50 small closed-shell molecules with no metal (matched in order), G₀W₀ is off by a mean of 0.24 eV (1.6%) and at most 1.0 eV, which passes the limit of 3% that was set beforehand. On 58 measured first bands of closed shells, many with heavy atoms, G₀W₀ is off by a mean of 0.15 eV (1.3%) and at most 0.5 eV, which passes the limit of 3% that was set beforehand. Radicals' aren't checked.", "On 16 measured polarisabilities (of hydrides, halides, three metallocenes and OsO4), ωB97M-V is off by a mean of 0.31 Å³ (3.6%), which passes the limit of 6% that was set beforehand, as do its trends. It had no case like this one, so this counts as unchecked."], "vertical_ionisation_energy_eV": {"ωB97M-V": 8.77, "PBE0-D3(BJ)": 8.49, "r²SCAN-D4": 8.28, "B2GP-PLYP-D3(BJ)": 8.68}, "Hartree–Fock_orbitals_[binding_eV,kinetic_eV,electrons]": [[9.5, 34.2, 2, "moved to the ionisation energy"], [10.7, 39.6, 2], [12.1, 45.4, 2], [12.9, 31.5, 2], [13.3, 36.9, 2], [13.9, 68.9, 4], [14.1, 48.6, 2], [14.4, 35.4, 2], [14.5, 30.3, 4], [14.8, 33.7, 2], [15.1, 57.7, 2], [15.8, 28.8, 4], [16.4, 27.8, 2], [17.5, 33.1, 2], [18.3, 29.0, 2], [18.8, 28.4, 2], [21.2, 36.2, 2], [23.2, 38.4, 2], [24.3, 43.4, 2], [25.3, 45.5, 2], [26.6, 60.5, 2], [26.9, 115.7, 6], [27.1, 104.4, 4], [28.8, 40.6, 2], [34.5, 46.1, 2], [38.7, 104.0, 2], [96.2, 89.6, 6], [143.5, 59.7, 2], [305.9, 436.0, 12], [424.6, 601.9, 2], [711.6, 1013.4, 2]], "BEB_cross_section_Å²": {"10 eV": 0.215, "12 eV": 0.698, "15 eV": 2.11, "20 eV": 6.48, "30 eV": 13.5, "50 eV": 20.1, "70 eV": 22.0, "100 eV": 21.9, "200 eV": 18.1, "500 eV": 11.0, "1000 eV": 6.76}, "its_peak": {"eV": 82, "Å²": 22.2}, "BEB_rate_coefficient_for_Maxwellian_electrons_m³_per_s": {"kT = 2 eV": {"value": 4.3e-16, "with_the_methods'_highest_and_lowest_ionisation_energies": [4.3e-16, 5.3e-16]}, "kT = 3 eV": {"value": 3.4e-15, "with_the_methods'_highest_and_lowest_ionisation_energies": [3.4e-15, 3.9e-15]}, "kT = 5 eV": {"value": 2.4e-14, "with_the_methods'_highest_and_lowest_ionisation_energies": [2.4e-14, 2.5e-14]}, "kT = 10 eV": {"value": 1.3e-13, "with_the_methods'_highest_and_lowest_ionisation_energies": [1.3e-13, 1.4e-13]}}, "on_G₀W₀'s_levels": {"G₀W₀_levels_[binding_eV,kinetic_eV,electrons,make-up]": [[8.9, 38.2, 2, "69% C 2p"], [9.8, 44.8, 2, "34% N 2p, 33% C 2p"], [10.9, 61.2, 2, "44% F 2p, 20% C 2p"], [11.7, 76.6, 4, "86% F 2p"], [12.2, 34.5, 2, "50% C 2p, 38% H 1s"], [12.4, 38.1, 2, "72% C 2p"], [13.0, 40.4, 2, "47% C 2p, 21% H 1s"], [13.5, 32.1, 4, "54% C 2p, 31% H 1s"], [13.7, 27.3, 2, "58% C 2p, 36% H 1s"], [13.7, 35.7, 4, "50% C 2p, 28% H 1s"], [14.8, 28.6, 4, "61% C 2p, 32% H 1s"], [15.3, 28.4, 2, "63% C 2p, 29% H 1s"], [16.2, 34.4, 2, "49% C 2p, 22% N 2p"], [17.1, 29.2, 4, "52% C 2p, 20% H 1s"], [19.1, 37.6, 2, "32% H 1s, 29% C 2p"], [20.6, 40.3, 2, "29% H 1s, 29% C 2s"], [21.3, 50.5, 2, "40% C 2s, 33% H 1s"], [22.2, 58.7, 2, "34% C 2s, 23% In 4d"], [23.2, 116.8, 6, "94% In 4d"], [23.4, 98.6, 4, "76% In 4d"], [23.8, 43.4, 2, "42% C 2s, 27% H 1s"], [25.0, 39.3, 2, "56% C 2s, 20% H 1s"], [29.4, 46.9, 2, "43% N 2s, 26% C 2s"], [32.7, 104.7, 2, "91% F 2s"], [84.0, 89.8, 6, "100% In 4p", "DFT's"], [127.1, 60.5, 2, "99% In 4s", "DFT's"], [279.9, 435.5, 12, "99% C 1s", "DFT's"], [393.5, 601.4, 2, "100% N 1s", "DFT's"], [670.2, 1012.9, 2, "100% F 1s", "DFT's"]], "BEB_cross_section_Å²": {"10 eV": 0.19, "12 eV": 0.837, "15 eV": 3.08, "20 eV": 8.35, "30 eV": 16.4, "50 eV": 23.5, "70 eV": 25.3, "100 eV": 25.0, "200 eV": 20.4, "500 eV": 12.3, "1000 eV": 7.56}, "its_peak": {"eV": 79, "Å²": 25.4}, "BEB_rate_coefficient_for_Maxwellian_electrons_m³_per_s": {"kT = 2 eV": 5.4e-16, "kT = 3 eV": 4.5e-15, "kT = 5 eV": 3e-14, "kT = 10 eV": 1.6e-13}, "agreement": "Its first level, at 8.91 eV, is 2% above ωB97M-V's vertical ionisation energy. Its peak is 15% above that on Hartree–Fock's levels, and its rate at kT = 3 eV is 30% above theirs."}, "in_ωB97M-V": {"dipole_moment_D": 4.91, "mean_polarisability_Å³": 17.3}, "atoms_in_ωB97X-D3(BJ)_Å": "In 0.000 0.000 0.000; C -0.046 -0.693 2.018; H -0.152 0.167 2.696; H -0.911 -1.355 2.176; H 0.865 -1.248 2.289; F -1.496 1.312 -0.310; C 0.758 -0.518 -1.946; C 1.989 0.372 -2.182; C 1.827 1.768 -1.571; N 1.584 1.716 -0.111; C 1.023 2.980 0.382; C 2.790 1.352 0.638; H 1.005 -1.581 -2.079; H -0.038 -0.272 -2.666; H 2.892 -0.107 -1.766; H 2.198 0.507 -3.258; H 2.707 2.406 -1.778; H 0.946 2.253 -2.018; H 0.058 3.161 -0.109; H 1.715 3.822 0.195; H 0.845 2.900 1.464; H 3.589 2.105 0.503; H 2.547 1.278 1.708; H 3.168 0.376 0.305", "run_times": ["ωB97X-D3(BJ) relaxations of a neutral species, with its vibrations, and its single points in four functionals and with spin–orbit coupling, and its ions at that structure, its Hartree–Fock orbitals and its dipole in small fields, in PySCF (24 atoms): 1,033 s on 16 vCPUs (AMD EPYC).", "ωB97X-D3(BJ) single points of a neutral and its cation, with the neutral's Hartree–Fock orbitals and G0W0 levels, in PySCF (24 atoms): 291 s on 16 vCPUs (AMD EPYC)."]}